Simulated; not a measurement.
{"material": "C2 Ni₅Ge₃(100) on Im-3m Cr(100)", "family": "joints between two conductors", "design": {"substrate": "Cr", "film": "Ni5Ge3", "fit": 1}, "method": "One abrupt interface between two stoichiometric slabs in vacuum, at 0 K, with the film strained to the substrate. Indices are on the axes of each space group's standard setting. Each crystal was relaxed beforehand in r²SCAN+rVV10 in VASP. The learned potential PET-MAD ranked its faces and endings, and with D3 chose the arrangement, and but for magnetic metals and some other magnets set the film's thinning and inner displacements and each slab's far face, which DFT holds as they are. r²SCAN+rVV10 in our DFT code (PAW, 480 eV, dipole correction) relaxed up to 6 Å on each side of the interface, and the same atoms of each slab alone, for up to three pairs of endings. The values are those of the pair with the highest work of separation less the cost of its two cuts, which is the potential's less what the bare slabs gain in DFT.", "check_against_measurements": {"summary": "The works were compared with published values for 30 pairs. The 6 pairs of solid elements, whose values rest on estimated surface energies, were 0.27 J/m² off (root mean square), but the 24 of a metal on a carbide, nitride or boride, mostly measured as liquid drops and then raised by 28% (the median by which the solid metals' calculated surface energies exceed their liquids' measured surface tensions), were 1.3 J/m² too high on average, and their differences hardly beat predicting none (1.15 against 1.26 J/m²). The work functions of 41 faces, nearly all of elements, were 0.31 eV off, and 0.11 eV too low on average. Works between other compounds, and the distance, are unchecked. About a fifth of the library was added after this comparison: most of its magnets, ordered alloys and semimetals, every crystal of over 24 atoms, and those with Pr, Nd or a noble gas.", "properties": {"work of separation": {"bar": "missed, with an error in a change of 1.18 J/m², against a bar of 0.45 and 1.44 for predicting no change", "least_change_taken_as_resolved": "1.45 J/m²"}, "contact potential": {"bar": "missed, with an error in a change of 0.41 eV, against a bar of 0.30 and 0.82 for predicting no change", "least_change_taken_as_resolved": "0.45 eV"}}}, "warnings": ["r²SCAN makes chromium's moments several times too large, and its real order is a spin-density wave, so these values needn't be real chromium's.", "Chromium's calculated lattice constant is 2.3% over the measured one, so the strains aren't real chromium's.", "Nothing tests how far the two crystals would react in time, or whether this interface could be grown. Other faces, endings or oxygen contents can give very different values."], "caution": "Some of these results are doubtful; see the notes after them.", "substrate": {"formula": "Cr", "space_group": "Im-3m", "lattice_lengths_A": [2.951, 2.951, 2.951], "face": "(100)", "cells_in_the_ending": 1, "outer_planes_before_relaxing": "Cr, Cr at 1.5 Å, Cr at 3.0 Å", "space_group_note": "The group is that without the spins. The cell was relaxed in a magnetic order of lower symmetry.", "bare_work_function_eV": 3.81}, "film": {"formula": "Ni5Ge3", "space_group": "C2", "lattice_lengths_A": [10.693, 6.659, 6.286], "face": "(100)", "cells_in_the_ending": 1, "outer_planes_before_relaxing": "Ni₂, Ni₂Ge₂ at 0.8 Å, Ni₂ at 1.6 Å, Ni₂Ge₂ at 2.4 Å", "on_the_relaxed_bare_face": "each element's outermost atom lies at a depth of 0.0 Å for Ni and 0.6 Å for Ge", "note": "The lattice lengths are the unstrained crystal's, and the bare levels the strained film's.", "bare_work_function_eV": 4.84}, "fit": "1 cell of Ni₅Ge₃(100) on 5 of Cr(100), with [010] along [012], in 43.5 Å² and 88 atoms; the film is strained by +5.0% and −0.9% in the plane and −1.9% along its normal", "values": {"work_of_separation_J_per_m2": 3.44, "shortest_distance_across_A": 2.39, "contact_potential_eV": 1.03}, "standard_errors": {}, "definitions": {"work_of_separation_J_per_m2": "The energy to part the interface into two relaxed slabs, with the film still strained.", "shortest_distance_across_A": "The shortest distance between an atom of the substrate and one of the film.", "contact_potential_eV": "The film's work function less the substrate's, on the bare faces that join."}, "search": ["the learned potential PET-MAD, with D3's dispersion, relaxed 48 placings of 3 pairs of endings, and has a work of separation of 4.97 J/m² for this one", "Cr ends, before relaxing and in one cell of its face, in Cr, Cr at 1.5 Å, Cr at 3.0 Å", "Ni₅Ge₃ ends, before relaxing and in one cell of its face, in Ni₂, Ni₂Ge₂ at 0.8 Å, Ni₂ at 1.6 Å, Ni₂Ge₂ at 2.4 Å", "Ni₅Ge₃ is chiral, and the search may have laid it in either hand", "the potential has no spin, and was given V in place of Cr", "in the search, magnetic Cr kept its bulk's structure throughout"], "other_endings": ["in the same DFT with Ni₅Ge₃ ending in Ge₂, Ni₂ at 0.7 Å, Ni₂Ge₂ at 1.5 Å, Ni₂ at 2.3 Å, which ranks 0.18 J/m² behind: contact potential +1.06 eV and work of separation 3.27 J/m², with a bare work function of 4.87 eV for Ni₅Ge₃ and Ni–Cr nearest across (its joined cell's furthest atom, of Ge, moved 0.54 Å)", "in the same DFT with Ni₅Ge₃ ending in Ge, Ni₂ at 0.7 Å, Ni₂Ge₂ at 1.5 Å, Ni₂ at 2.3 Å (the cut goes through a plane of Ge₂, and leaves it partly filled, with Ge), which ranks 0.23 J/m² behind: contact potential +1.03 eV and work of separation 3.19 J/m², with a bare work function of 4.84 eV for Ni₅Ge₃ and Ni–Cr nearest across (its joined cell's furthest atom, of Ni, moved 1.20 Å)"], "bonding": "shortest distance across 2.39 Å (Ni–Cr, the film's atom first); contacts within 1.17 times their covalent radii and 0.7 Å of both atoms' shortest: Ni–Cr 41.3 per nm² at 2.39–2.94 Å, Ge–Cr 20.7 per nm² at 2.51–3.01 Å", "magnetism": ["bulk Cr is antiferromagnetic, with 2.7 µB on Cr, which came lowest from 3 collinear starts in VASP's r²SCAN before it was relaxed, by 293 meV for each magnetic atom; longer and non-collinear orders weren't tried, and the real crystal's may differ", "in our DFT code's spheres, which differ from VASP's, its magnetic atoms nearest the interface have 2.4 to 2.6 µB on Cr, against 3.3 µB on Cr at the bare face; inside the slab they have 2.5 µB on Cr", "Cr's cells are counted as magnetic ones, and its slab's moments needn't cancel", "with spins started as in the bulk, the joined cell has −1.4 µB, and its parts 0.0"], "moments_of_the_structures_atoms_bohr_magnetons": [-3.28, 2.65, -2.46, 2.51, -2.44, 2.49, -2.33, 2.51, -3.29, 2.65, -2.46, 2.51, -2.45, 2.48, -2.39, 2.51, -3.29, 2.65, -2.47, 2.51, -2.45, 2.47, -2.36, 2.6, -3.29, 2.65, -2.47, 2.51, -2.46, 2.48, -2.33, 2.44, -3.28, 2.65, -2.47, 2.51, -2.45, 2.47, -2.37, 2.56, -0.0, -0.0, -0.01, -0.01, -0.0, -0.0, 0.0, 0.0, -0.0, -0.0, -0.0, 0.0, -0.0, -0.0, -0.0, 0.01, 0.0, -0.0, -0.0, -0.01, -0.0, -0.0, -0.0, -0.0, -0.0, 0.0, -0.01, -0.0, 0.0, 0.0, 0.0, 0.02, -0.0, -0.0, -0.03, -0.06, -0.01, -0.02, -0.05, -0.09, -0.04, 0.17, 0.56, 0.01, -0.02, -0.03, 0.38, 0.83], "structure": {"cell_A": [[2.951, 5.902, 0.0], [-5.902, 2.951, 0.0], [0.0, 0.0, 38.4]], "symbols": "Cr Cr Cr Cr Cr Cr Cr Cr Cr Cr Cr Cr Cr Cr Cr Cr Cr Cr Cr Cr Cr Cr Cr Cr Cr Cr Cr Cr Cr Cr Cr Cr Cr Cr Cr Cr Cr Cr Cr Cr Ge Ge Ni Ni Ge Ge Ni Ni Ni Ni Ni Ni Ge Ge Ni Ni Ge Ge Ni Ni Ge Ge Ni Ni Ni Ni Ni Ni Ge Ge Ni Ni Ge Ge Ni Ni Ge Ge Ni Ni Ni Ni Ni Ni Ge Ge Ni Ni", "substrate_atoms": 40, "positions_from_the_learned_potential_A": [[-1.48, 4.43, 7.13], [-2.95, 2.95, 8.6], [-1.48, 4.43, 10.08], [-2.95, 2.95, 11.55], [-1.48, 4.43, 13.03], [-2.95, 2.95, 14.5], [-1.48, 4.43, 15.98], [-2.95, 2.95, 17.45], [-1.48, 7.38, 7.13], [-2.95, 5.9, 8.6], [-1.48, 7.38, 10.08], [-2.95, 5.9, 11.55], [-1.48, 7.38, 13.03], [-2.95, 5.9, 14.5], [-1.48, 7.38, 15.98], [-2.95, 5.9, 17.45], [-4.43, 4.43, 7.13], [0.0, 0.0, 8.6], [-4.43, 4.43, 10.08], [0.0, 0.0, 11.55], [-4.43, 4.43, 13.03], [0.0, 0.0, 14.5], [-4.43, 4.43, 15.98], [0.0, 0.0, 17.45], [1.48, 4.43, 7.13], [-0.0, 2.95, 8.6], [1.48, 4.43, 10.08], [-0.0, 2.95, 11.55], [1.48, 4.43, 13.03], [-0.0, 2.95, 14.5], [1.48, 4.43, 15.98], [-0.0, 2.95, 17.45], [-1.48, 1.48, 7.13], [-0.0, 5.9, 8.6], [-1.48, 1.48, 10.08], [-0.0, 5.9, 11.55], [-1.48, 1.48, 13.03], [-0.0, 5.9, 14.5], [-1.48, 1.48, 15.98], [-0.0, 5.9, 17.45], [1.9, 5.46, 31.27], [-1.61, 5.82, 31.27], [-4.58, 2.34, 30.67], [-0.05, 4.02, 30.68], [-4.92, 4.73, 30.34], [-2.17, 2.86, 30.33], [-3.48, 6.53, 30.01], [0.2, 6.53, 30.02], [-0.38, 0.21, 28.99], [-1.72, 4.9, 28.99], [-0.48, 2.72, 28.57], [-3.8, 3.48, 28.57], [0.72, 4.78, 28.42], [-1.77, 7.18, 28.41], [-2.33, 1.25, 27.66], [-3.71, 5.84, 27.65], [-2.2, 3.87, 26.92], [0.15, 1.2, 26.92], [0.26, 3.79, 26.29], [-4.19, 2.25, 26.28], [0.14, 6.14, 25.6], [-3.2, 6.84, 25.59], [-1.6, 2.21, 25.42], [-4.08, 4.7, 25.42], [-1.56, 4.65, 24.73], [-0.07, 0.22, 24.71], [-1.48, 7.08, 24.02], [0.95, 4.62, 24.02], [-3.24, 3.17, 23.81], [0.1, 2.46, 23.78], [-3.32, 5.5, 23.06], [-1.82, 1.11, 23.07], [-3.27, 7.94, 22.44], [-0.7, 5.54, 22.54], [-3.92, 2.03, 21.82], [0.63, 3.6, 21.68], [-4.17, 4.4, 21.16], [-1.15, 2.01, 20.99], [-3.0, 6.34, 20.5], [0.15, 6.05, 20.34], [-5.86, 2.98, 20.27], [-1.74, 4.28, 21.08], [-4.46, 4.58, 18.77], [-3.03, 2.84, 19.79], [1.32, 4.4, 19.07], [-1.5, 7.22, 18.95], [-1.35, 1.45, 18.69], [-1.47, 4.47, 18.76]], "relaxed_positions_A": [[-1.48, 4.43, 7.13], [-2.95, 2.95, 8.6], [-1.48, 4.43, 10.08], [-2.95, 2.95, 11.55], [-1.47, 4.43, 13.03], [-2.95, 2.96, 14.49], [-1.48, 4.45, 15.98], [-2.94, 2.98, 17.38], [-1.48, 7.38, 7.13], [-2.95, 5.9, 8.6], [-1.48, 7.38, 10.08], [-2.95, 5.9, 11.55], [-1.47, 7.38, 13.03], [-2.95, 5.91, 14.5], [-1.46, 7.38, 16.0], [-3.0, 5.91, 17.41], [-4.43, 4.43, 7.13], [0.0, 0.0, 8.6], [-4.43, 4.43, 10.08], [0.0, 0.0, 11.55], [-4.42, 4.43, 13.03], [0.01, 0.01, 14.5], [-4.43, 4.43, 15.98], [0.03, 0.0, 17.46], [1.48, 4.43, 7.13], [0.0, 2.95, 8.6], [1.48, 4.43, 10.08], [0.0, 2.95, 11.55], [1.48, 4.43, 13.03], [-0.0, 2.96, 14.48], [1.49, 4.44, 15.97], [-0.01, 3.0, 17.33], [-1.48, 1.48, 7.13], [0.0, 5.9, 8.6], [-1.48, 1.48, 10.08], [0.0, 5.9, 11.55], [-1.47, 1.48, 13.03], [0.01, 5.91, 14.5], [-1.46, 1.48, 15.97], [0.08, 5.88, 17.41], [1.91, 5.47, 31.3], [-1.6, 5.83, 31.3], [-4.57, 2.35, 30.69], [-0.04, 4.03, 30.7], [-4.91, 4.74, 30.36], [-2.16, 2.87, 30.35], [-3.47, 6.54, 30.03], [0.21, 6.54, 30.04], [-0.37, 0.21, 29.02], [-1.71, 4.91, 29.01], [-0.47, 2.73, 28.59], [-3.79, 3.49, 28.59], [0.73, 4.79, 28.44], [-1.76, 7.19, 28.43], [-2.32, 1.26, 27.68], [-3.7, 5.85, 27.67], [-2.19, 3.88, 26.95], [0.16, 1.21, 26.94], [0.27, 3.8, 26.31], [-4.18, 2.26, 26.3], [0.14, 6.15, 25.62], [-3.19, 6.85, 25.61], [-1.59, 2.22, 25.44], [-4.07, 4.7, 25.44], [-1.55, 4.66, 24.75], [-0.06, 0.23, 24.73], [-1.47, 7.09, 24.04], [0.96, 4.63, 24.04], [-3.22, 3.16, 23.85], [0.12, 2.47, 23.83], [-3.31, 5.48, 23.08], [-1.8, 1.12, 23.09], [-3.26, 7.91, 22.42], [-0.69, 5.56, 22.54], [-3.9, 2.06, 21.85], [0.63, 3.57, 21.74], [-4.19, 4.39, 21.18], [-1.18, 1.98, 20.99], [-2.99, 6.3, 20.48], [0.14, 6.05, 20.34], [-5.86, 2.92, 20.21], [-1.77, 4.23, 21.16], [-4.48, 4.61, 18.83], [-3.07, 2.85, 19.76], [1.16, 4.26, 19.21], [-1.47, 7.17, 18.95], [-1.34, 1.53, 18.72], [-1.47, 4.51, 18.83]], "largest_force_eV_per_A": 0.056}, "notes_on_the_results": {"warnings": ["The joined cell has rearranged, moving an atom of Ni in Ni₅Ge₃ by 1.7 Å, and another search could end elsewhere.", "Alone, the slab of Ni₅Ge₃ has rearranged, moving an atom of Ni by 2.3 Å. Its bare levels are that slab's, and the work is measured against it."]}, "run_times": ["structure search with the learned potential PET-MAD and D3 (88 atoms): 270 s on 16 vCPUs (AMD EPYC).", "r²SCAN+rVV10 relaxation of a slab in our DFT code, 7 runs (40 to 88 atoms): 100 to 1,830 s each on 16 vCPUs (AMD EPYC, Intel Xeon).", "r²SCAN+rVV10 single point of a slab in our DFT code, 3 runs (88 atoms): 351 to 398 s each on 60 vCPUs (AMD EPYC, Intel Xeon).", "r²SCAN+rVV10 single point of a slab in our DFT code, 4 runs (40 to 48 atoms): 46 to 277 s each on 16 vCPUs (AMD EPYC, Intel Xeon)."]}